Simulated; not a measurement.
{"formula": "SrCo2F6", "space_group": "P-31m", "property": "phonon spectrum", "method": {"name": "harmonic phonons by finite displacements in r²SCAN+U", "program": "The DFT code for the forces and phonopy 4.13 for the interpolation, with our own scripts for the force constants and sums", "known_error": "In our tests of r²SCAN on magnetic insulators, mostly with a U, the highest optical frequency at Γ, without any longitudinal shift, was typically 1% from the measured one and at worst 35% (17 crystals), and the entropy, which lacks the spins' part, up to 22% too low (4)."}, "notes": ["The force constants are from frozen waves at 6 distinct wavevectors, on a superlattice that is at least 10 Å across.", "The LO–TO splitting is from Born charges and ε∞ found by perturbation theory with PBEsol+U, on the crystal as relaxed in PBEsol+U, with a U of 3.32 eV on Co, so the longitudinal modes and the highest frequency are less sure than the rest.", "The optical frequencies at Γ are without the shift of the longitudinal modes.", "The sums over the modes are given whether or not the crystal survives to each temperature, and leave out anharmonicity, thermal expansion and the spins' part.", "An instability between the calculated wavevectors could be missed, as could a weak one to a uniform strain.", "The Debye temperature is that of a Debye spectrum with the same mean frequency, and can lie far from the usual one, which rests on the sound waves.", "The dispersion's lines are in the reciprocal axes of the conventional cell, and run from Γ up to the wave that doubles the primitive cell. A point with * is interpolated, which is least sure for the lowest branches, and can make a real mode imaginary. At ζ = 0 the longitudinal modes have their shift for that direction.", "The remaining notes are on the crystal's structure and ground state.", "In our tests on five chlorides and bromides, the gap in r²SCAN with a U was up to 1.5 eV too narrow. We have tested no fluoride, whose gap may be several eV too narrow.", "r²SCAN+U can choose the wrong magnetic order, or give one to a crystal that really has none."], "caution": "The crystal's structure or ground state is in some doubt; see the notes after the results.", "structure": {"cell": {"a": 5.37, "c": 5.166}, "sites": [["Sr", "1a", 0, 0, 0], ["Co", "2d", "1/3", "2/3", 0.5], ["F", "6k", 0.358, 0, 0.2881]], "relaxed_in": "r²SCAN+U (U = 2.3 eV on Co)", "starting_structure": "a calculated one from the Alexandria database"}, "values": {"has_imaginary_modes": false, "highest_frequency_cm-1": 477, "optical_frequencies_at_gamma_cm-1": [91, 123, 123, 124, 138, 138, 187, 187, 219, 229, 246, 246, 271, 271, 313, 313, 339, 356, 357, 357, 407, 407, 408, 455], "highest_longitudinal_frequency_at_gamma_cm-1": 477, "frequencies_at_zone_boundary_cm-1": {"L": [30, 62, 83, 101, 105, 130, 132, 141, 148, 167, 191, 194, 236, 244, 245, 264, 280, 328, 330, 342, 369, 378, 379, 397, 432, 433, 442], "M": [50, 60, 96, 106, 112, 115, 133, 151, 155, 187, 189, 195, 206, 220, 253, 267, 271, 311, 346, 348, 358, 360, 388, 403, 432, 451, 460], "A": [81, 81, 95, 97, 97, 116, 116, 133, 167, 196, 196, 201, 209, 244, 244, 270, 270, 313, 313, 342, 364, 364, 402, 402, 404, 462, 463]}, "dispersion_cm-1": {"(ζ, 0, 0)": {"ζ = 0": [0, 0, 0, 91, 123, 123, 124, 138, 161, 187, 190, 219, 229, 246, 246, 271, 271, 313, 313, 339, 356, 357, 407, 407, 408, 455, 477], "ζ = 1/4*": [32, 55, 89, 92, 97, 127, 134, 141, 144, 184, 192, 213, 214, 237, 253, 268, 273, 308, 329, 345, 356, 358, 400, 405, 419, 451, 471], "ζ = 1/2": [50, 60, 96, 106, 112, 115, 133, 151, 155, 187, 189, 195, 206, 220, 253, 267, 271, 311, 346, 348, 358, 360, 388, 403, 432, 451, 460]}, "(ζ, ζ, 0)": {"ζ = 0": [0, 0, 0, 91, 123, 123, 124, 138, 161, 187, 190, 219, 229, 246, 246, 271, 271, 313, 313, 339, 356, 357, 407, 407, 408, 455, 477], "ζ = 1/3*": [68, 68, 89, 89, 101, 107, 139, 165, 165, 192, 192, 202, 208, 208, 243, 246, 299, 299, 348, 351, 351, 363, 398, 398, 444, 444, 452], "ζ = 1/2": [50, 60, 96, 106, 112, 115, 133, 151, 155, 187, 189, 195, 206, 220, 253, 267, 271, 311, 346, 348, 358, 360, 388, 403, 432, 451, 460]}, "(0, 0, ζ)": {"ζ = 0": [0, 0, 0, 123, 123, 124, 127, 138, 138, 187, 187, 219, 232, 246, 246, 271, 271, 313, 313, 339, 357, 357, 407, 407, 408, 455, 468], "ζ = 1/4": [48, 48, 66, 112, 112, 128, 130, 130, 146, 191, 191, 206, 227, 246, 246, 270, 270, 313, 313, 341, 360, 360, 405, 405, 406, 457, 469], "ζ = 1/2": [81, 81, 95, 97, 97, 116, 116, 133, 167, 196, 196, 201, 209, 244, 244, 270, 270, 313, 313, 342, 364, 364, 402, 402, 404, 462, 463]}}, "density_of_states": {"bin_width_cm-1": 25, "percent_of_modes": [0, 2, 6, 6, 9, 7, 4, 7, 6, 6, 6, 3, 5, 7, 7, 5, 5, 6, 3, 0]}, "mean_frequency_cm-1": 245, "mean_frequency_by_element_cm-1": {"Sr": 138, "Co": 219, "F": 271}, "debye_temperature_of_the_mean_frequency_K": 469, "widest_gap_cm-1": 0, "zero_point_energy_meV_per_atom": 45.5, "vibrational_free_energy_meV_per_atom": {"50 K": 45, "100 K": 43, "200 K": 29, "298 K": 6, "600 K": -105, "1000 K": -310}, "vibrational_entropy_J_per_K_mol_atoms": {"50 K": 2.4, "100 K": 7.8, "200 K": 18.4, "298 K": 26.6, "600 K": 42.7, "1000 K": 55.2}, "isochoric_heat_capacity_J_per_K_mol_atoms": {"50 K": 4.8, "100 K": 11.3, "200 K": 18.9, "298 K": 21.8, "600 K": 24.1, "1000 K": 24.6}, "isochoric_specific_heat_at_298_K_J_per_g_K": 0.614, "mean_on_site_force_constant_N_per_m": {"Sr": 124, "Co": 214, "F": 99}, "rms_displacement_along_one_axis_at_298_K_Å": {"Sr": 0.097, "Co": 0.097, "F": 0.13}, "rms_displacement_along_one_axis_at_0_K_Å": {"Sr": 0.042, "Co": 0.044, "F": 0.068}, "rms_displacement_by_axis_at_298_K_Å": {"Sr": {"c": 0.085, "perpendicular to c": 0.103}, "Co": {"c": 0.112, "perpendicular to c": 0.089}, "F": {"c": 0.141, "perpendicular to c": 0.125}}}, "ground_state": {"method": "r²SCAN+U", "program": "dft", "energy_above_hull_meV_per_atom": 27, "magnetic_order": "ferromagnetic", "kind_of_order_is_decided_in_this_method": false}, "notes_on_the_results": {"notes": ["The zone's boundary is listed only where a wave doubles the cell. The softest mode there has 44% of its kinetic energy on Sr, 30% on F and 27% on Co, and moves the atoms mostly perpendicular to c. Sr moves furthest.", "The spectrum has no gap wider than 6 cm⁻¹.", "The forces are those of its calculated ferromagnetic order at 0 K.", "The remaining notes are on the crystal's structure and ground state.", "The magnetic order is undecided, since the lowest states are too close to rank with confidence."]}, "run_times": {"this_property": ["r²SCAN+U single point (9 atoms, 192 k-points, spin-polarised): 24 s on 4 vCPUs (Intel Xeon).", "r²SCAN+U single point, 40 runs (spin-polarised): from 23 s (18 atoms, 96 k-points) to 2.9 min (36 atoms, 48 k-points) on 16 vCPUs, summing to 47 min.", "PBEsol+U single point, 5 runs (9 atoms, spin-polarised): from 6 s (81 k-points) to 13 s (7×7×7 k-mesh) on 4 vCPUs (AMD EPYC), summing to 43 s.", "PBEsol+U search for the lowest filling of the orbitals, 2 runs (9 atoms, 3×3×3 k-mesh, spin-polarised, light settings): 4 to 12 s each on 4 vCPUs (AMD EPYC).", "PBEsol+U relaxation (9 atoms, 81 k-points, spin-polarised, 6 steps): 13 s on 4 vCPUs (AMD EPYC).", "PBEsol+U single point with band energies, 2 runs (9 atoms, 7×7×7 k-mesh, spin-polarised): 13 s (bands at 3 k-points) and 22 s (bands at 66 k-points) on 4 vCPUs (AMD EPYC).", "PBEsol+U DFPT permittivity and Born charges with their ground state (9 atoms, 81 k-points, spin-polarised): 98 s on 4 vCPUs (AMD EPYC).", "phonopy, phonon spectrum and thermal properties from given force constants (9 atoms): 3 s on 4 vCPUs (AMD EPYC).", "phonopy, phonon density of states from given force constants (9 atoms): 3 s on 4 vCPUs (AMD EPYC).", "phonopy, phonon dispersion from given force constants (9 atoms): 2 s on 4 vCPUs (AMD EPYC).", "Together these used 13 vCPU-hours."]}}